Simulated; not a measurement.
{"formula": "C5H16N2O10Te2V2", "space_group": "P-1", "property": "electric field gradients and quadrupole couplings", "method": {"name": "r²SCAN+U+rVV10 (U = 1 eV on V)", "program": "dft", "known_error": "In our tests on 74 crystals, none a known magnet or with a U, 83 quadrupole couplings lay typically 10% from the measured ones, but small ones can be far off, and in four salts with nearly degenerate d orbitals Fe's Mössbauer splittings were mostly 1.6 to 3 times too large."}, "notes": ["The gradients are for atoms at rest. Vzz is the tensor's principal value of largest size. A coupling is the size of eQVzz/h, for the isotope's tabulated quadrupole moment Q (Stone, IAEA, INDC(NDS)-0833, 2021). A site's number counts its element's sites in the structure's order.", "Spin–orbit coupling is left out, which can move the gradients at and beside Te. In our tests it moved some heavy elements' by next to nothing, and Bi's in Bi₂Se₃ by over half.", "Our tests had no ²H, and no ¹⁴N in a molecule. Where water or a CH₃, NH₃ or NH₄ group turns, a measured coupling is an average, and can be far smaller.", "The remaining notes are on the crystal's structure and ground state.", "In our tests on oxides, the gap in r²SCAN with a U missed measured ones by 0.5 eV on average, and was about as often too wide as too narrow."], "caution": "Some of these results are doubtful; see the notes after them.", "structure": {"cell": {"a": 7.457, "b": 8.887, "c": 11.384, "alpha": 93.3, "beta": 94.06, "gamma": 97.67}, "sites": [["N", "2i", 0.1797, 0.4498, 0.2518], ["N", "2i", 0.2917, 0.9618, 0.7907], ["H", "2i", 0.0175, 0.5004, 0.1068], ["H", "2i", 0.0428, 0.2583, 0.9928], ["H", "2i", 0.0724, -0.0006, 0.8875], ["H", "2i", 0.0983, 0.501, 0.3077], ["H", "2i", 0.1428, 0.3333, 0.2499], ["H", "2i", 0.2125, 0.6353, 0.1482], ["H", "2i", 0.2075, 0.2018, 0.0925], ["H", "2i", 0.2423, 0.2502, 0.8316], ["H", "2i", 0.236, 0.004, 0.7158], ["H", "2i", 0.2648, 0.844, 0.7815], ["H", "2i", 0.2707, 0.9712, 0.9742], ["H", "2i", 0.267, 0.4977, 0.9656], ["H", "2i", 0.3127, 0.4755, 0.2874], ["H", "2i", 0.4092, 0.4436, 0.0804], ["H", "2i", 0.4267, 0.2206, 0.9286], ["H", "2i", 0.4317, 0.9906, 0.796], ["V", "2i", 0.2456, 0.0027, 0.3002], ["V", "2i", 0.2947, 0.5317, 0.6483], ["C", "2i", 0.1623, 0.5138, 0.1344], ["C", "2i", 0.1898, 0.2683, 0.0155], ["C", "2i", 0.2198, 0.027, 0.8982], ["C", "2i", 0.2671, 0.4349, 0.0457], ["C", "2i", 0.2784, 0.1976, 0.9133], ["O", "2i", 0.0715, 0.4142, 0.6273], ["O", "2i", 0.1003, 0.1265, 0.2861], ["O", "2i", 0.1491, 0.8347, 0.3631], ["O", "2i", 0.1824, 0.1007, 0.5785], ["O", "2i", 0.2655, 0.6435, 0.7617], ["O", "2i", 0.2863, 0.3393, 0.4733], ["O", "2i", 0.3247, 0.9585, 0.1737], ["O", "2i", 0.3429, 0.6519, 0.5315], ["O", "2i", 0.4427, 0.0856, 0.3956], ["O", "2i", 0.4623, 0.4312, 0.6871], ["Te", "2i", 0.0239, 0.2323, 0.5199], ["Te", "2i", 0.4597, 0.2226, 0.5368]], "relaxed_in": "r²SCAN+U+rVV10 (U = 1 eV on V)", "starting_structure": "a measured one from the Crystallography Open Database"}, "values": {"sites": {"N1": {"Vzz_1e21_V_per_m2": 2.2, "asymmetry": 0.31, "isotope": "14N", "quadrupole_coupling_size_MHz": 1.09, "highest_NQR_line_MHz": 0.901}, "N2": {"Vzz_1e21_V_per_m2": 1.99, "asymmetry": 0.16, "isotope": "14N", "quadrupole_coupling_size_MHz": 0.983, "highest_NQR_line_MHz": 0.776}, "H1": {"Vzz_1e21_V_per_m2": 2.71, "asymmetry": 0.06, "isotope": "2H", "quadrupole_coupling_size_MHz": 0.187, "highest_NQR_line_MHz": 0.143}, "H2": {"Vzz_1e21_V_per_m2": 2.68, "asymmetry": 0.03, "isotope": "2H", "quadrupole_coupling_size_MHz": 0.185, "highest_NQR_line_MHz": 0.141}, "H3": {"Vzz_1e21_V_per_m2": 2.68, "asymmetry": 0.05, "isotope": "2H", "quadrupole_coupling_size_MHz": 0.185, "highest_NQR_line_MHz": 0.141}, "H4": {"Vzz_1e21_V_per_m2": 2.58, "asymmetry": 0.03, "isotope": "2H", "quadrupole_coupling_size_MHz": 0.178, "highest_NQR_line_MHz": 0.135}, "H5": {"Vzz_1e21_V_per_m2": 2.71, "asymmetry": 0.03, "isotope": "2H", "quadrupole_coupling_size_MHz": 0.187, "highest_NQR_line_MHz": 0.142}, "H6": {"Vzz_1e21_V_per_m2": 2.64, "asymmetry": 0.07, "isotope": "2H", "quadrupole_coupling_size_MHz": 0.182, "highest_NQR_line_MHz": 0.14}, "H7": {"Vzz_1e21_V_per_m2": 2.64, "asymmetry": 0.04, "isotope": "2H", "quadrupole_coupling_size_MHz": 0.183, "highest_NQR_line_MHz": 0.139}, "H8": {"Vzz_1e21_V_per_m2": 2.68, "asymmetry": 0.04, "isotope": "2H", "quadrupole_coupling_size_MHz": 0.185, "highest_NQR_line_MHz": 0.141}, "H9": {"Vzz_1e21_V_per_m2": 2.69, "asymmetry": 0.04, "isotope": "2H", "quadrupole_coupling_size_MHz": 0.186, "highest_NQR_line_MHz": 0.141}, "H10": {"Vzz_1e21_V_per_m2": 2.59, "asymmetry": 0.04, "isotope": "2H", "quadrupole_coupling_size_MHz": 0.179, "highest_NQR_line_MHz": 0.136}, "H11": {"Vzz_1e21_V_per_m2": 2.59, "asymmetry": 0.06, "isotope": "2H", "quadrupole_coupling_size_MHz": 0.179, "highest_NQR_line_MHz": 0.137}, "H12": {"Vzz_1e21_V_per_m2": 2.65, "asymmetry": 0.02, "isotope": "2H", "quadrupole_coupling_size_MHz": 0.183, "highest_NQR_line_MHz": 0.138}, "H13": {"Vzz_1e21_V_per_m2": 2.62, "asymmetry": 0.01, "isotope": "2H", "quadrupole_coupling_size_MHz": 0.181, "highest_NQR_line_MHz": 0.136}, "H14": {"Vzz_1e21_V_per_m2": 2.67, "asymmetry": 0.02, "isotope": "2H", "quadrupole_coupling_size_MHz": 0.185, "highest_NQR_line_MHz": 0.139}, "H15": {"Vzz_1e21_V_per_m2": 2.68, "asymmetry": 0.03, "isotope": "2H", "quadrupole_coupling_size_MHz": 0.185, "highest_NQR_line_MHz": 0.14}, "H16": {"Vzz_1e21_V_per_m2": 2.58, "asymmetry": 0.02, "isotope": "2H", "quadrupole_coupling_size_MHz": 0.178, "highest_NQR_line_MHz": 0.135}, "V1": {"Vzz_1e21_V_per_m2": 4.21, "asymmetry": 0.79, "Vzz_axis": "at 77° to its shortest bond (to O)", "isotope": "51V", "quadrupole_coupling_size_MHz": 5.29, "highest_NQR_line_MHz": 1.06}, "V2": {"Vzz_1e21_V_per_m2": -3.18, "asymmetry": 0.88, "Vzz_axis": "at 44° to its shortest bond (to O)", "isotope": "51V", "quadrupole_coupling_size_MHz": 4.0, "highest_NQR_line_MHz": 0.787}, "C1": {"Vzz_1e21_V_per_m2": 3.65, "asymmetry": 0.16}, "C2": {"Vzz_1e21_V_per_m2": -0.72, "asymmetry": 0.41}, "C3": {"Vzz_1e21_V_per_m2": 3.88, "asymmetry": 0.23}, "C4": {"Vzz_1e21_V_per_m2": 0.68, "asymmetry": 0.9}, "C5": {"Vzz_1e21_V_per_m2": -0.58, "asymmetry": 0.86}, "O1": {"Vzz_1e21_V_per_m2": 8.99, "asymmetry": 0.32, "isotope": "17O", "quadrupole_coupling_size_MHz": 5.57, "highest_NQR_line_MHz": 1.64}, "O2": {"Vzz_1e21_V_per_m2": -2.54, "asymmetry": 0.61, "isotope": "17O", "quadrupole_coupling_size_MHz": 1.57, "highest_NQR_line_MHz": 0.444}, "O3": {"Vzz_1e21_V_per_m2": 8.3, "asymmetry": 0.07, "isotope": "17O", "quadrupole_coupling_size_MHz": 5.14, "highest_NQR_line_MHz": 1.54}, "O4": {"Vzz_1e21_V_per_m2": 11.0, "asymmetry": 0.26, "isotope": "17O", "quadrupole_coupling_size_MHz": 6.8, "highest_NQR_line_MHz": 2.01}, "O5": {"Vzz_1e21_V_per_m2": -2.0, "asymmetry": 0.82, "isotope": "17O", "quadrupole_coupling_size_MHz": 1.24, "highest_NQR_line_MHz": 0.338}, "O6": {"Vzz_1e21_V_per_m2": 11.5, "asymmetry": 0.48, "isotope": "17O", "quadrupole_coupling_size_MHz": 7.11, "highest_NQR_line_MHz": 2.05}, "O7": {"Vzz_1e21_V_per_m2": -2.82, "asymmetry": 0.66, "isotope": "17O", "quadrupole_coupling_size_MHz": 1.75, "highest_NQR_line_MHz": 0.488}, "O8": {"Vzz_1e21_V_per_m2": 9.23, "asymmetry": 0.56, "isotope": "17O", "quadrupole_coupling_size_MHz": 5.71, "highest_NQR_line_MHz": 1.63}, "O9": {"Vzz_1e21_V_per_m2": 9.07, "asymmetry": 0.22, "isotope": "17O", "quadrupole_coupling_size_MHz": 5.61, "highest_NQR_line_MHz": 1.67}, "O10": {"Vzz_1e21_V_per_m2": -3.53, "asymmetry": 0.42, "isotope": "17O", "quadrupole_coupling_size_MHz": 2.18, "highest_NQR_line_MHz": 0.635}, "Te1": {"Vzz_1e21_V_per_m2": -50.2, "asymmetry": 0.18}, "Te2": {"Vzz_1e21_V_per_m2": -52.5, "asymmetry": 0.16}}}, "ground_state": {"method": "r²SCAN+U+rVV10", "program": "dft", "energy_above_hull_meV_per_atom": 171, "magnetic_order": "none"}, "notes_on_the_results": {"notes": ["By Löwdin's projections, V1's d orbitals hold 3.28 electrons, and dxy + dx²−y² − (dxz + dyz)/2 − dz² is +0.19, with z along the axis of Vzz; V2's d orbitals hold 3.25 electrons, and dxy + dx²−y² − (dxz + dyz)/2 − dz² is −0.16, with z along the axis of Vzz. These counts move charge from anions to cations, so they compare only between sites with like neighbours, and to about 0.03 electron. A positive imbalance makes Vzz more positive, but uneven p orbitals, which aren't counted, often outweigh it.", "Where the asymmetry is near 1, Vzz's sign and axis say little."]}, "run_times": {"this_property": ["r²SCAN+U+rVV10 single point with electric field gradients (74 atoms, 60 k-points): 1.7 min on 16 vCPUs (Intel Xeon).", "r²SCAN+U+rVV10 single point (74 atoms, 60 k-points): 98 s on 16 vCPUs (AMD EPYC).", "Together these used 53 vCPU-minutes."]}}